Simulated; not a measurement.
{"formula": "Rb2AgTaS4", "space_group": "Fddd", "property": "large polarons", "method": {"name": "r²SCAN+rVV10, by Fröhlich's model and Feynman's solution of it, from the band masses, the Born charges and the vibrations at Γ, with the response to a field in r²SCAN", "program": "dft", "known_error": "In our tests on six simple semiconductors and halides, the electrons' coupling lay within 20% of the value that follows from measurements in five (listed by Devreese, arXiv:cond-mat/0004497) and was half of it in CuCl (whose measured phonon we took from memory), and holes, edges of d or f bands and compounds of Pb, Bi or Po weren't tested."}, "notes": ["Spin–orbit coupling is left out. Where an edge is made of the levels of Ta, other than s levels, it can change that carrier's mass severalfold, and the other values change with the mass.", "Masses are in electron masses, at the polar phonons' energy from each band edge, and α is the Fröhlich coupling. The model leaves out short-range forces, which can trap a carrier whatever its α.", "Here k is in the reciprocal vectors of the cell that is given.", "The remaining notes are on the crystal's structure and ground state.", "r²SCAN+rVV10 puts Cu's and Ag's filled d levels too high, so such a compound's gap is typically 0.6 to 1.1 eV too narrow, and can close."], "caution": "Some of these results are doubtful; see the notes after them.", "values": {"electron_frohlich_coupling": null, "electron_polaron_binding_meV": null, "electron_polaron_mass_m_e": null, "hole_frohlich_coupling": 4.11, "hole_polaron_binding_meV": 73, "hole_polaron_mass_m_e": 4.8, "mean_longitudinal_polar_phonon_meV": 17}, "structure": {"origin_choice": 2, "cell": {"a": 5.923, "b": 13.451, "c": 23.282}, "sites": [["Rb", "16g", 0.125, 0.125, 0.4443], ["Ag", "8a", 0.125, 0.125, 0.125], ["Ta", "8b", 0.125, 0.125, 0.625], ["S", "32h", 0.09, 0.274, 0.9322]], "relaxed_in": "r²SCAN+rVV10", "starting_structure": "a measured one from the Crystallography Open Database"}, "ground_state": {"method": "r²SCAN+rVV10", "program": "dft", "energy_above_hull_meV_per_atom": 0, "magnetic_order": "none"}, "notes_on_the_results": {"notes": ["ε∞ is 3.86 and ε₀ is 6.46, and 1/ε∞ − 1/ε₀, as a mean over directions, is 0.105. The longitudinal polar modes that screen most lie between 6 and 52 meV. One mean stands for them only roughly.", "Electrons, at a point near k = (0.47, 0, 0): the conductivity mass is 1.7, and α uses ⟨√m⟩² = 1.7. Summed over the polar modes, α is 4.18, and with a mean phonon of 17 meV the length √(ħ/2mω) is 11.7 Å. The polaron is bound by 73.5 meV, and its mass is 4.6. None of these numbers for the electrons counts as a value, since in r²SCAN+rVV10 another valley at Γ, or a flat stretch of the band, lies within 0.05 eV of their edge, and the model leaves that out.", "Holes, at a point near k = (0.49, 0, 0): the conductivity mass is 1.5, and α uses ⟨√m⟩² = 1.6. Summed over the polar modes, α is 4.11, and with a mean phonon of 17 meV the length √(ħ/2mω) is 11.9 Å. The polaron is bound by 72.5 meV, and its mass is 4.8. With the band's anisotropy, the coupling is taken to add to the polaron's mass as α = 4.62 would in a round band. By direction and band, the masses run from about 0.82 to 3.7 or more, so one mass stands for them only roughly.", "The lowest vibration at Γ, at 10 cm⁻¹, is too near zero to tell whether the crystal would distort."]}, "run_times": {"this_property": ["r²SCAN+rVV10 finite-difference Γ-point phonons with their ground state (16 atoms, 40 k-points): 1.8 min on 16 vCPUs (AMD EPYC).", "r²SCAN DFPT permittivity and Born charges with their ground state (16 atoms, 40 k-points, further k-points of its own for the field's response): 22 s on 16 vCPUs (AMD EPYC).", "r²SCAN+rVV10 single point with band energies, 2 runs (16 atoms, 20 k-points, bands at 99 k-points): 17 to 19 s each on 16 vCPUs (AMD EPYC).", "r²SCAN+rVV10 single point with band energies, 4 runs (16 atoms, 20 k-points): from 11 s (bands at 1 k-point) to 17 s (bands at 4 k-points) on 4 vCPUs (AMD EPYC), summing to 59 s.", "Together these used 48 vCPU-minutes."]}}